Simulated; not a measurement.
{"formula": "ScRhSi3", "space_group": "Cmmm", "property": "plasma frequency and Fermi velocity", "method": {"name": "r²SCAN", "program": "The DFT code and BoltzTraP2 26.3.1", "known_error": "In our tests on 28 metals, its plasma frequencies missed the measured ones by 13% in the median and were mostly too high, most of all in the magnets Fe and FeSn, at 1.7 and 2.6 times the measured."}, "notes": ["BoltzTraP2 interpolated the bands from 585 irreducible k-points. The sums over the Fermi surface are at 300 K, without spin–orbit coupling. The plasma frequency is Drude's, unscreened. All electrons are taken to have one mean free path λ, which isn't calculated. Correlations that make electrons heavier are left out."], "structure": {"cell": {"a": 3.936, "b": 21.507, "c": 3.898}, "sites": [["Sc", "4i", 0, 0.1726, 0], ["Rh", "4j", 0, 0.3874, 0.5], ["Si", "4i", 0, 0.4459, 0], ["Si", "4j", 0, 0.0544, 0.5], ["Si", "4j", 0, 0.2807, 0.5]], "relaxed_in": "r²SCAN", "starting_structure": "a calculated one from the Alexandria database"}, "values": {"plasma_frequency_eV": 4.06, "rms_fermi_velocity_1e5_m_per_s": 5.2, "resistivity_times_mean_free_path_1e-16_ohm_m2": 17.0, "lowest_plasma_frequency_eV": 2.66, "highest_plasma_frequency_eV": 4.64, "resistivity_times_mean_free_path_along_best_axis_1e-16_ohm_m2": 13.1, "resistivity_times_mean_free_path_along_worst_axis_1e-16_ohm_m2": 34.0}, "ground_state": {"method": "r²SCAN", "program": "dft", "energy_above_hull_meV_per_atom": 83, "magnetic_order": "none"}, "notes_on_the_results": {"notes": ["The plasma frequency is 4.64 eV along c, 4.57 along a and 2.66 along b, with a root mean square of 4.06. On their own k-mesh, these sums have 0.38 states per eV and atom at the Fermi level.", "The resistivity times λ is 13.1 × 10⁻¹⁶ Ω m² along c, 14.2 along a and 34.0 along b, with a harmonic mean of 17.0."]}, "run_times": {"this_property": ["r²SCAN single point with band energies, 5 runs (10 atoms, 288 k-points): from 5 s (bands at 96 k-points) to 23 s (bands at 320 k-points) on 16 vCPUs, summing to 51 s.", "BoltzTraP2, band interpolation and Boltzmann transport, 3 runs (10 atoms, 6 bands): from 4 s (96 irreducible k-points) to 5 s (585 irreducible k-points) on 4 vCPUs (Intel Xeon), summing to 13 s.", "Together these used 14 vCPU-minutes."]}}